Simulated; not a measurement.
{"formula": "Li2ThCl8", "space_group": "C2/m", "property": "refractive index and optical absorption", "method": {"name": "r²SCAN+rVV10 by independent particles, moved to HSE06's gap, without excitons, local fields, phonons or spin–orbit coupling", "program": "dft", "known_error": "In our tests on 54 crystals with direct gaps over 1.2 eV, it missed the refractive index measured below the gap by 3% on average, while Abbe numbers were about a quarter too high, and absorption near the edge was often only half the measured."}, "notes": ["Local fields would lower the index and the absorption most for light polarised perpendicular to its layers. In our tests on four layered semiconductors, that index less the one within the layers was 0.2 to 0.6 too high, so a large birefringence may be half the real one, and a small one many times too small or of the wrong sign.", "The onsets share the error of HSE06's gap. In our tests on 150 semiconductors to which it gave 1 to 4 eV, HSE06 missed the measured gap by 0.3 eV on average, and was up to about 1 eV too narrow in ionic ones.", "Coordinates of k are in the reciprocal axes of the conventional cell.", "The remaining notes are on the crystal's structure and ground state.", "The gap of a halide in r²SCAN+rVV10 is typically 25 to 35% too narrow, by our tests."], "values": {"refractive_index_at_long_wavelengths": 1.68, "electronic_permittivity": 2.84, "refractive_index_at_589_nm": 1.72, "refractive_index_at_589_nm_by_polarisation": {"along b": 1.63, "at 9° from a": 1.66, "nearly perpendicular to the ab plane": 1.85}, "birefringence_at_long_wavelengths": 0.189, "birefringence_at_589_nm": 0.218, "abbe_number": 31, "onset_of_direct_absorption_at_1_per_μm_eV": 4.32, "onset_above_band_gap_eV": 0.33, "onset_of_direct_absorption_at_10_per_μm_eV": 4.75, "direct_absorption_at_589_nm_per_μm": 0, "efficiency_of_an_ideal_solar_cell_0.5_μm_thick_by_direct_absorption_percent": 0.0}, "structure": {"cell": {"a": 10.534, "b": 10, "c": 6.606, "beta": 112.78}, "sites": [["Li", "4i", 0.1983, 0, 0.6716], ["Th", "2a", 0, 0, 0], ["Cl", "4i", 0.2431, 0, 0.3539], ["Cl", "4i", 0.4562, 0, 0.8346], ["Cl", "8j", 0.1015, 0.1762, 0.7958]], "relaxed_in": "r²SCAN+rVV10", "starting_structure": "a calculated one from the Alexandria database"}, "ground_state": {"method": "r²SCAN+rVV10", "program": "dft", "energy_above_hull_meV_per_atom": 116, "magnetic_order": "none"}, "notes_on_the_results": {"notes": ["Every transition is moved up by 1.13 eV, which makes the least direct gap 4.13 eV, as in HSE06. The band gap in HSE06 is 3.99 eV, and without phonons nothing is absorbed between the two.", "The transition across r²SCAN+rVV10's least direct gap, at a point near k = (0.75, 0.05, 0.27), is forbidden or nearly so: its Kane energy 2|p|²/m is under 0.01 eV. No transition at that point up to 3.0 eV higher has a mean Kane energy of 1 eV.", "Some polarisation reaches 1 per μm at 4.28 eV, and at 6.31 eV all of them do, a spread of 2.03 eV. The first polarisation lies at 51° from c and the last at 10° from a, 71° apart. In between, the strongest absorption falls back to 1.2 per μm, at 6.04 eV.", "Up to 11 eV, the mean ε₂, smoothed by 0.1 eV, has 5 peaks, of which the lowest in energy and the most prominent are 1.9 at 5.0 eV, 2.5 at 7.9 eV, 3.0 at 8.4 eV and 3.9 at 9.5 eV."]}, "run_times": {"this_property": ["HSE06 single point with band energies (11 atoms, 36 k-points, bands at 7 k-points): 26 s on 16 vCPUs (Intel Xeon).", "r²SCAN+rVV10 single point with independent-particle optics (11 atoms, 60 k-points, 30-point k-mesh for the optics, 106 bands, k·p interpolation between the k-points): 56 s on 4 vCPUs (Intel Xeon).", "r²SCAN+rVV10 single point with independent-particle optics (11 atoms, 60 k-points, 1 k-point for the optics, 37 empty bands): 29 s on 4 vCPUs (Intel Xeon).", "Together these used 13 vCPU-minutes."]}}